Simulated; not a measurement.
{"formula": "Zr4CuAs", "space_group": "P4/mcc", "property": "optical response and colour of a metal", "method": {"name": "r²SCAN", "program": "dft", "known_error": "In our tests on 21 metals, its reflectance near 633 nm missed the measured one by 4 percentage points in the median, but by 19 to 28 in copper, TiN and AuAl₂, and in an earlier test by 38 in VN."}, "notes": ["The spectrum is that of independent particles, without local fields or spin–orbit coupling. The free electrons' damping isn't calculated, but taken as 0.1 eV. The transitions between bands are smeared by 0.1 eV, and their lifetimes, which would smooth peaks and dips, are left out.", "A reflectance is a flat surface's at normal incidence, and the colour is that of its mirror reflection in daylight. They and ε are means over polarisations. The film is free-standing and has that mean ε, and the sunlight is AM1.5G. The sphere is far smaller than the wavelength, and a value for a range is a mean over photon energy.", "The lowest plasmon is taken as the first energy at which ε₁ rises through zero with an ε₂ under 2, or under 5 if that zero is sharp. The strongest peak of energy loss can lie far higher. Over 8 eV ε₁ often grazes zero, so the plasmon can be many eV wide, and another zero could have counted. Its energy hasn't been tested against measurement."], "values": {"unscreened_plasma_energy_of_free_electrons_eV": 2.94, "least_unscreened_plasma_energy_over_polarisations_eV": 2.5, "polarisation_of_plasmon_and_onset": "along c", "lowest_plasmon_eV": 16.36, "interband_onset_eV": null, "reflectance_percent": {"450 nm": 49, "550 nm": 59, "633 nm": 59, "650 nm": 58}, "permittivity_at_633_nm": {"ε1": -1.7, "ε2": 23}, "interband_ε2": {"0.5 eV": 70, "0.75 eV": 61, "1 eV": 44, "1.25 eV": 31, "1.5 eV": 25, "2 eV": 23, "3 eV": 12, "5 eV": 8.4}, "plasmonic_quality_−ε1/ε2_at_633_nm": 0.07, "colour_CIELAB": {"L*": 81, "a*": -2, "b*": 8, "C*": 9}, "sunlight_absorbed_by_an_opaque_piece_percent": 40, "daylight_through_a_10_nm_film_percent": 22, "width_of_hyperbolic_range_eV": 0.0, "absorption_of_a_small_sphere_in_water_um2_per_um3": {"400 to 700 nm": 17, "700 to 1350 nm": 4.8}, "mean_interband_ε2_from_800_to_2500_nm": 44}, "structure": {"cell": {"a": 6.556, "c": 5.452}, "sites": [["Zr", "8m", 0.153, 0.342, 0], ["Cu", "2a", 0, 0, 0.25], ["As", "2c", 0.5, 0.5, 0.25]], "relaxed_in": "r²SCAN", "starting_structure": "a calculated one from the Alexandria database"}, "ground_state": {"method": "r²SCAN", "program": "dft", "energy_above_hull_meV_per_atom": 65, "magnetic_order": "none"}, "notes_on_the_results": {"notes": ["The free electrons' plasma energy is 2.94 eV (2.5 across c and 3.7 along c). The plasmon is given for light polarised along c, where the crystal conducts best. That polarisation's ε₁ first rises through zero at 3.36 eV, but with an ε₂ of 11 that is too damped to count as a plasmon. The lowest zero that is sharp, or has little loss, is the plasmon at 16.36 eV.", "For light polarised along c, the ε₂ of the transitions between bands is already over 1 at 0.3 eV, the lowest energy that is looked at, so no onset is given. A clear window, in which it stays under 1 just above the plasmon, is looked for only where the plasmon lies under 5 eV.", "At 633 nm, by axis, ε is 2.6 + 24i across c and −11 + 22i along c. Depending on the polarisation, it reflects 55% across c and 66% along c, a contrast of 10 points by the unrounded values.", "The absorption of a small sphere of it in water has no strong, clear peak between 0.5 and 5 eV, but rises to 59 μm² per μm³ by 5 eV. The sphere's plasmon needs ε₁ near −3.5 and a small ε₂.", "From 3.37 eV to 4.13 eV, ε₁ is negative for one polarisation and positive for another, and that is the widest of several such stretches. But to count as hyperbolic it has to be larger in size than ε₂ in both, and no such range is 0.05 eV wide. Within that stretch it comes nearest at 3.87 eV, where ε is 1.5 + 12i across c and −1.3 + 9.9i along c."]}, "run_times": {"this_property": ["r²SCAN single point with independent-particle optics (12 atoms, 250 k-points, 191 bands, k·p interpolation between the k-points): 2.6 min on 4 vCPUs (Intel Xeon)."]}}